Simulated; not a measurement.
{"formula": "Na4PrEr3S8", "space_group": "R-3m", "property": "band gap", "method": {"name": "HSE06, without phonons or spin–orbit coupling", "program": "our DFT code", "known_error": "In our tests on six semiconductors with 4f electrons in the core, HSE06's gap was narrower than the measured one, mostly an edge of absorption, by 0.35 eV on average and by up to 0.6."}, "notes": ["Whether the gap is direct is left open, since the calculated cell is nearly 4 copies of a smaller one, whose bands it folds together.", "Real 4f levels can lie within the gap, and absorb light below it.", "The remaining notes are on the crystal's structure and ground state.", "Pr and Er are calculated as trivalent, with their 4f electrons held in the core, so those moments and levels are left out. Their PAW files are pslibrary's, regenerated with an added f projector that was set by agreement with VASP."], "values": {"band_gap_eV": 3.16, "gap_type": null, "least_direct_gap_eV": null}, "structure": {"cell": {"a": 7.981, "c": 19.873}, "sites": [["Na", "3a", 0, 0, 0], ["Na", "9e", 0.5, 0, 0], ["Pr", "3b", 0, 0, 0.5], ["Er", "9d", 0.5, 0, 0.5], ["S", "6c", 0, 0, 0.2416], ["S", "18h", 0.1608, 0.8392, 0.09]], "relaxed_in": "r²SCAN", "starting_structure": "a calculated one from the Alexandria database"}, "ground_state": {"method": "r²SCAN", "program": "our DFT code", "energy_above_hull_meV_per_atom": 10, "band_gap_eV": 2.62, "magnetic_order_without_4f_moments": "none"}, "run_times": {"this_property": ["Our DFT code, HSE06 single point with band energies (16 atoms, 3×3×3 k-mesh, bands at 3 k-points): 88 s on 16 vCPUs (Intel Xeon)."]}}